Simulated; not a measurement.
{"formula": "CaBi2O4", "space_group": "Fdd2", "property": "spin–orbit splittings at the band edges", "method": {"name": "r²SCAN with spin–orbit coupling", "program": "dft", "known_error": "In our tests on 11 semiconductors with no atom heavier than tellurium, r²SCAN's split-off energies were typically 5% under the measured ones (in Carrier and Wei, arXiv:cond-mat/0403409), while its gaps are usually too narrow, and its spin splittings have had only one test against measurement (Sakano et al., arXiv:1205.3005)."}, "notes": ["The bands, and so the gap, were made self-consistent with spin–orbit coupling, with no atom moved.", "Coordinates of k are in the reciprocal axes of the conventional cell.", "The remaining notes are on the crystal's structure and ground state.", "The gap in r²SCAN is typically 20 to 30% too narrow, by our tests.", "With spin–orbit coupling a gap in r²SCAN is usually too narrow, so it needn't be nearer the real one than the gap without."], "values": {"r²SCAN_gap_without_the_coupling_eV": 1.76, "r²SCAN_gap_with_the_coupling_eV": 1.11, "valence_top_at": "near k = (0.01, 0.01, 0.31)", "conduction_bottom_at": "zone-boundary point k = (1, 0, 0)", "valence_spin_splitting_meV": 1, "conduction_spin_splitting_meV": 0, "conduction_spin_splitting_coefficient_α_eV_Å": 0.12}, "structure": {"cell": {"a": 11.526, "b": 12.029, "c": 6.681}, "sites": [["Ca", "8a", 0, 0, 0], ["Bi", "16b", 0.0487, 0.2417, 0.7488], ["O", "16b", 0.1299, 0.1657, 0.4911], ["O", "16b", 0.1167, 0.4059, 0.2422]], "relaxed_in": "r²SCAN", "starting_structure": "a calculated one from the Alexandria database"}, "ground_state": {"method": "r²SCAN", "program": "dft", "energy_above_hull_meV_per_atom": 135, "magnetic_order": "none"}, "notes_on_the_results": {"notes": ["Without the coupling, neither edge is a threefold level that lies clear of the other bands, so no split-off energy is given.", "Spins at the valence edge: the band's two branches lie 1.0 meV apart. The edge is a valley away from the k-points at which time reversal makes them meet, so it has no linear coefficient. Of such points the band comes nearest to the edge at Γ, 67 meV lower, near which its branches part by 2αk, with α of 0.09 eV Å along [1 0 0], under 0.05 along [0 1 0], and next to nothing at right angles to both.", "Spins at the conduction edge: the band's two branches lie within 1 meV of each other. Near the zone-boundary point k = (1, 0, 0) they part by 2αk, with a linear coefficient α of 0.12 eV Å along [1 0 0] and next to nothing across it. The spins keep mostly to one axis, along [0 1 0]. Their component along it makes up 100% of their squared length, with each direction of k weighted by its splitting squared. Rashba's pattern makes up 50% of the spins' squared length, with the same weights.", "The remaining notes are on the crystal's structure and ground state.", "The crystal lies 135 meV per atom above another structure of this formula, one from the Materials Project in space group C2/c."]}, "run_times": {"this_property": ["r²SCAN+SOC single point with band energies (14 atoms, 45 k-points, with a search for the band edges over many further k-points): 36 s on 16 vCPUs (AMD EPYC)."]}}